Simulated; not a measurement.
{"formula": "YScSe3", "space_group": "C2/m", "property": "point defect", "of": {"defect": "Y on Sc's site", "site": ["Sc", "2d", 0, 0.5, 0.5]}, "method": {"name": "DD-RSH-CAM supercell at one k-point, with the atoms held where r²SCAN+rVV10 left them after a search in PBEsol, and corrected for its size", "program": "VASP 6.6.1, with our DFT code for the band gap and the permittivities, and pydefect 0.10.1 for the correction"}, "notes": ["Charges from +2 to −2 were calculated, in a supercell of 50 atoms whose images lie 11.0 Å apart. There, at one mean-value k-point, away from Γ, VASP relaxed 16 defect structures with PBEsol, and then, with r²SCAN+rVV10, the best at each charge that the defect held. A relaxation stops, often at its first step in the second functional, once it is predicted to gain under 4 meV more in the first or 8 meV in the second, and that gain is counted. One that runs out of steps may have up to 50 meV left. The size correction (after Kumagai and Oba) uses a static permittivity of 18 to 26 by axis. Of two sites it is on the one that is lowest at a charge of 0, by 0.10 eV in PBEsol. Its other charges were started only there, and on another site its levels may differ.", "An electron that might trap itself beside it wasn't sought. Only the nearest neighbours are listed, so longer bonds may be left out."], "caution": "The crystal's structure or ground state is in some doubt; see the notes after the results.", "values": {"host_band_gap_eV": 1.7, "stable_charges": [0], "transition_levels": []}, "structure": {"cell": {"a": 6.822, "b": 12.063, "c": 6.68, "beta": 109.79}, "sites": [["Y", "4g", 0, 0.3318, 0], ["Sc", "2a", 0, 0, 0], ["Sc", "2d", 0, 0.5, 0.5], ["Se", "4i", 0.25, 0, 0.743], ["Se", "8j", 0.244, 0.156, 0.2535]], "relaxed_in": "r²SCAN+rVV10", "starting_structure": "a calculated one from the Alexandria database"}, "ground_state": {"method": "r²SCAN+rVV10", "program": "our DFT code", "energy_above_hull_meV_per_atom": 25, "magnetic_order": "none"}, "notes_on_the_results": {"notes": ["VASP then ran DD-RSH-CAM on one of the defect's structures and on the perfect cell, with the atoms held. Those are the states that were stable in r²SCAN or might become so, and the hybrid hasn't tested any other charge. The valence-band top is the perfect cell's highest level, moved by r²SCAN's step from its k-point to the true top, and the gap of 1.7 eV is DD-RSH-CAM's by our DFT code. DD-RSH-CAM's share of exact exchange falls from 100% at short range to 13% at long range, which is the inverse of the crystal's electronic permittivity, and is half way between at 0.4 Å.", "The defect is neutral at every Fermi level, with no level found in the gap. No positive state was found to be stable in the gap. No negative state was found to be stable in the gap.", "Counting from the valence-band top, the study from r²SCAN+rVV10's energies, in HSE06's gap of 1.4 eV, has no level in the gap.", "At a charge of 0, it has 6 Se at 2.80 Å, where Sc had 6 Se at 2.72 Å.", "The remaining notes are on the crystal's structure and ground state.", "At its size, the gap in r²SCAN+rVV10 is typically 20 to 40% too narrow, by our tests, and can be under half the real one."], "on_the_method": {"known_error": "This sort of defect wasn't checked systematically, but donors' levels deeper than 0.1 eV were 0.4 eV from measured ones on average, and anion vacancies' 0.2 eV."}}, "run_times": {"this_property": ["Our DFT code, r²SCAN DFPT permittivity and Born charges with their ground state (10 atoms, 4×4×4 k-mesh, further k-points of its own for the field's response): 97 s on 16 vCPUs (Intel Xeon).", "Our DFT code, RPA@r²SCAN dielectric matrix at one q-point with its ground state (10 atoms, 3 k-points, 1,079 empty bands, 150 eV screening cutoff): 24 s on 16 vCPUs (Intel Xeon).", "Our DFT code, DD-RSH-CAM single point (10 atoms, 4×4×4 k-mesh): 4.2 min on 16 vCPUs (Intel Xeon).", "Our DFT code, r²SCAN single point, 2 runs (10 atoms): 8 s (36 k-points) and 21 s (180 k-points) on 4 vCPUs (AMD EPYC).", "Our DFT code, r²SCAN single point with band energies, 3 runs (10 atoms): from 12 s (80 k-points, bands at 4 k-points) to 25 s (36 k-points, bands at 68 k-points) on 4 vCPUs (AMD EPYC), summing to 50 s.", "Our DFT code, HSE06 single point (10 atoms, 4×4×4 k-mesh): 78 s on 16 vCPUs (AMD EPYC).", "Our DFT code, r²SCAN DFPT Γ-point phonons, permittivity and Born charges with their ground state (10 atoms, 4×4×4 k-mesh, further k-points of its own for the field's response): 65 s on 16 vCPUs (AMD EPYC).", "pydefect, finite-size charge corrections, 14 runs: 2 to 4 s each on 4 vCPUs, summing to 35 s.", "Its runs, timed or not, include those on the perfect crystal, and the semilocal search for the defect's structures."]}}